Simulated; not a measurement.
{"formula": "CaCePd2P2", "space_group": "P-3m1", "property": "band gap", "method": {"name": "HSE06, without phonons or spin–orbit coupling", "program": "dft", "known_error": "In our tests HSE06 closed several narrow gaps, of up to 0.3 eV, and an optical one of 0.75 eV. A zero can also be false where the real crystal has a lower symmetry."}, "notes": ["The run keeps the crystal's symmetry, so it could miss a gap that needs orbitals or charges to order.", "The remaining notes are on the crystal's structure and ground state.", "r²SCAN leaves the 4f electron of trivalent Ce at the Fermi level, which can make an insulator a metal. A partly filled 4f shell has several states in r²SCAN, and a calculation can end in one that is up to 0.1 eV per atom above the lowest.", "r²SCAN can give a metal moments that are too large, or that the real one lacks, and can choose the wrong order."], "caution": "The crystal's structure or ground state is in some doubt; see the notes after the results.", "values": {"band_gap_eV": 0.0, "sizes_of_the_largest_moments_within_atomic_spheres_μB": {"Ce": 0.97}}, "structure": {"cell": {"a": 4.171, "c": 7.937}, "sites": [["Ca", "1a", 0, 0, 0], ["Ce", "1b", 0, 0, 0.5], ["Pd", "2d", "1/3", "2/3", 0.2447], ["P", "2d", "1/3", "2/3", 0.7407]], "relaxed_in": "r²SCAN", "starting_structure": "a calculated one from the Alexandria database"}, "ground_state": {"method": "r²SCAN", "program": "dft", "energy_above_hull_meV_per_atom": 0, "band_gap_eV": 0.0, "magnetic_order": "antiferromagnetic"}, "notes_on_the_results": {"notes": ["The remaining notes are on the crystal's structure and ground state.", "In its magnetic order, a distortion strains the crystal by up to 0.3%, which is averaged out in the structure that is given."]}, "run_times": {"this_property": ["HSE06 single point with band energies (12 atoms, 80 k-points, bands at 9 k-points, spin-polarised): 88 min on 16 vCPUs (Intel Xeon).", "PBEsol+U single point, 2 runs (12 atoms, 15 k-points, spin-polarised): 21 s to 2.3 min each on 4 vCPUs (Intel Xeon).", "PBEsol+U search for the lowest filling of the orbitals (12 atoms, 15 k-points, spin-polarised, light settings): 49 s on 4 vCPUs (Intel Xeon).", "HSE06 single point with band energies, with its SCF unconverged, 2 runs (12 atoms, 80 k-points, bands at 9 k-points, spin-polarised): 5.3 to 7.6 min each on 16 vCPUs.", "Together these used 27 vCPU-hours."]}}